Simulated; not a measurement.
{"material": "amorphous SiO₂/largely crystalline HfO₂ with an oxide layer of 75% Mg and 25% La", "family": "dipole layers between amorphous silica and largely crystalline hafnia", "design": {"dopant": "La", "codopant": "Mg", "share": 75}, "added_cations_1e14_per_cm2": {"La": 1.81, "Mg": 5.44}, "method": "Learned potentials made this structure. NEP89 quenched the two films, and PET-MAD relaxed them, and then, with every mass set to 25 u, melted the middle of the stack at 5000 K, held it at 3200 K for 4.5 ps, cooled it to 1400 K in 9 ps and then to 100 K, and relaxed it. r²SCAN at 500 eV (PAW, Γ point, dipole correction) then relaxed it for up to 12 steps, towards 0.12 eV/Å. Atoms tagged 0 stayed where the potentials put them, and those tagged 2 moved as one body. The undoped stacks' and crystalline oxides' values were calculated beforehand in the DFT code, with the same PAW files. A threshold shift is the vacuum step of a blank, which is the same stack with a layer of HfO₂, less this stack's.", "check_against_measurements": "This method missed its check: for six elements, differences between mean shifts were 0.32 V off, where 0.25 was allowed and predicting no change gives 0.44. That supports a large change's direction, and not its size. The other quantities are unchecked.", "limits": "There is no silicon channel, gate metal or fixed charge, and the layer was put at the interface by hand. The potentials have no explicit long-range electrostatics. PET-MAD's energies favour large dipoles more than r²SCAN's do, so it probably exaggerates differences between layers. The slab's free faces can set its gap. The melt's height is fixed by an assumed volume for each oxide, which the added thickness mostly repeats.", "note": "This is one small glass. Its step scatters from glass to glass by 0.6 to 1.2 V, depending on the layer, so only the mean of many is a prediction. A state's shares are as the DFT code divides it among the atoms, and another division would give other shares.", "zero_of_the_shifts": "The blank only adds HfO₂ to HfO₂, which should shift nothing, yet its vacuum step lies 0.26 ± 0.05 V from that of the stack with no layer, for an unknown cause. So the zero of these shifts is unsure by about that much, and those from the blank were mostly more negative than the measured ones.", "threshold_shift_of_all_cells_V": {"mean": -0.414, "standard_error": 0.083, "cells": 127, "mean_from_the_stack_with_no_layer": -0.152}, "r2SCAN": {"vacuum_step_hafnia_less_silica_eV": -1.305, "slab_gap_eV": 4.233, "highest_filled_state_shares": {"O": 0.93, "Si": 0.0, "Hf": 0.02, "Mg": 0.02, "La": 0.02}, "lowest_empty_state_shares": {"O": 0.39, "Si": 0.0, "Hf": 0.61, "Mg": 0.0, "La": 0.0}, "threshold_shift_V": 0.029, "largest_force_left_eV_per_angstrom": 0.079, "dopants": {"La": {"effective_coordination_number": 5.34, "oxygen_bond_angstrom": 2.449, "share_of_its_oxygens_on_Si": 0.42, "share_of_its_oxygens_on_Hf": 0.58}, "Mg": {"effective_coordination_number": 4.16, "oxygen_bond_angstrom": 2.043, "share_of_its_oxygens_on_Si": 0.6, "share_of_its_oxygens_on_Hf": 0.4}}, "Si_O_Si_bridges": 43, "oxygens_on_one_Si": 10, "O_O_bonds": 0}, "structure_from_the_learned_potentials": {"cell_angstrom": [10.5, 10.5, 29.0], "elements": "O O O O O O Si O Si Si Si O O O O O Si Si Si O O O O O O Si Si Si O O O Si O O O O Si O O O O Si O O O O Si Si O O Si Si O O Si O O O O O Si Si Si Si O O O Si O O O Si O O Hf O O Hf Hf Hf O O O Hf O O O O Hf O O O Hf O O Hf O O O O Hf O Hf O O Hf O O O O O O Hf Hf Hf O Hf Hf O O O Hf Hf O Hf O O O Hf O Hf O O O O O O O O Hf Hf O O Hf O O O O Mg O Mg La Mg La O O Mg O Mg Mg O", "tags": "01000110010010111010110110011101111010000110111101110000110000011010101022221112112112212212212122211122122221112211111112221112121121212122221111111111111111111", "positions_angstrom": [[2.609, 7.785, 8.491], [8.172, 5.809, 12.525], [5.663, 5.964, 8.708], [4.306, 8.141, 6.543], [8.296, 1.01, 6.38], [7.668, 0.278, 12.757], [8.541, 1.473, 12.054], [8.242, 5.737, 7.703], [5.286, 4.387, 8.642], [0.697, 7.263, 12.106], [10.488, 8.053, 6.657], [6.395, 3.799, 7.632], [1.603, 3.227, 12.971], [2.153, 3.563, 5.923], [5.453, 3.763, 10.136], [1.074, 9.745, 9.801], [1.882, 4.499, 12.036], [8.825, 5.439, 6.217], [1.28, 8.193, 9.322], [3.838, 4.085, 7.98], [4.554, 1.05, 10.158], [3.308, 5.167, 12.391], [0.274, 1.742, 6.213], [7.4, 2.534, 11.46], [2.709, 0.532, 12.057], [6.728, 1.001, 6.71], [0.624, 3.317, 6.457], [4.781, 7.378, 15.214], [7.765, 6.898, 10.021], [9.609, 0.645, 11.066], [6.477, 1.127, 8.338], [5.711, 0.245, 9.406], [0.663, 5.605, 12.428], [6.792, 10.091, 10.417], [4.852, 2.236, 12.314], [6.797, 8.0, 7.727], [0.642, 3.48, 9.634], [1.538, 8.068, 6.139], [9.853, 0.628, 8.407], [2.889, 5.972, 6.468], [6.051, 10.086, 6.286], [4.468, 4.903, 13.47], [1.065, 1.893, 9.915], [4.785, 4.361, 5.563], [6.351, 7.234, 15.769], [1.862, 4.259, 10.429], [4.21, 0.876, 11.718], [0.146, 0.574, 9.787], [9.567, 6.902, 5.919], [9.783, 3.855, 10.346], [6.664, 9.747, 12.003], [8.176, 7.134, 11.581], [9.976, 4.324, 5.887], [4.895, 9.647, 8.607], [7.15, 6.618, 8.52], [6.222, 2.207, 5.726], [5.877, 4.432, 12.694], [1.438, 7.334, 10.666], [7.487, 4.775, 5.454], [0.604, 3.731, 8.011], [3.409, 4.463, 6.446], [5.507, 8.925, 7.289], [6.265, 3.812, 6.012], [5.926, 3.228, 11.584], [4.138, 3.967, 14.703], [0.049, 7.833, 8.309], [9.517, 2.356, 12.966], [2.859, 7.511, 6.907], [9.67, 7.753, 11.768], [9.984, 9.557, 6.308], [5.081, 10.08, 12.353], [9.77, 0.587, 6.8], [8.844, 3.687, 21.532], [1.851, 8.938, 21.539], [7.094, 10.351, 22.018], [3.594, 1.292, 23.546], [1.806, 4.922, 17.858], [3.685, 1.012, 18.179], [1.826, 3.547, 19.37], [5.346, 2.439, 23.12], [0.079, 10.155, 19.857], [5.29, 4.605, 17.658], [3.599, 8.983, 23.497], [0.003, 1.1, 18.055], [7.096, 8.205, 12.247], [1.847, 6.216, 21.73], [7.097, 6.542, 23.542], [3.498, 7.651, 19.631], [7.096, 5.101, 22.016], [1.846, 3.688, 21.535], [10.248, 2.151, 16.383], [5.349, 3.685, 21.533], [3.595, 10.351, 22.021], [8.37, 7.196, 18.282], [8.846, 8.936, 21.536], [6.997, 5.983, 17.338], [0.097, 6.542, 23.544], [5.344, 0.964, 21.732], [7.096, 1.293, 23.542], [0.126, 2.423, 19.602], [0.035, 6.248, 17.963], [1.88, 2.105, 17.869], [8.845, 2.439, 23.117], [3.597, 3.734, 23.491], [7.217, 4.655, 15.684], [1.848, 7.687, 23.122], [1.846, 0.966, 21.731], [0.095, 1.294, 23.544], [3.598, 6.54, 23.542], [3.616, 4.919, 19.846], [0.088, 4.93, 19.872], [5.576, 7.056, 18.416], [0.096, 10.353, 22.02], [3.596, 5.101, 22.016], [8.934, 8.852, 19.339], [1.657, 0.372, 14.466], [5.263, 3.617, 19.439], [3.548, 6.211, 18.166], [7.096, 4.58, 19.819], [10.399, 7.031, 16.193], [5.252, 9.994, 17.769], [5.347, 7.688, 23.118], [1.846, 2.439, 23.12], [0.095, 8.984, 23.495], [5.215, 8.797, 19.391], [3.586, 10.136, 19.86], [5.74, 1.835, 18.723], [8.846, 0.963, 21.729], [1.8, 8.831, 19.378], [5.344, 8.936, 21.533], [7.053, 0.69, 17.696], [7.084, 9.753, 19.78], [5.347, 6.213, 21.727], [1.773, 10.125, 17.764], [7.093, 8.984, 23.492], [7.006, 1.862, 16.164], [7.096, 3.735, 23.494], [8.966, 4.725, 17.682], [0.093, 3.735, 23.491], [0.096, 5.103, 22.017], [8.847, 7.688, 23.121], [8.847, 6.215, 21.73], [0.092, 7.647, 19.48], [8.962, 3.688, 19.447], [8.45, 2.021, 18.465], [3.749, 6.639, 16.203], [1.886, 7.449, 17.83], [3.998, 8.703, 14.756], [9.436, 4.278, 12.16], [4.058, 1.871, 16.449], [2.902, 9.595, 13.389], [1.502, 8.523, 15.755], [8.532, 3.158, 16.307], [2.068, 2.498, 15.46], [3.546, 2.438, 19.638], [8.933, 10.097, 17.728], [0.986, 1.373, 12.76], [1.459, 8.125, 13.222], [7.011, 5.844, 14.138], [5.499, 3.23, 15.999], [5.039, 6.388, 13.883]]}, "structure_after_r2SCAN": {"cell_angstrom": [10.5, 10.5, 29.0], "elements": "O O O O O O Si O Si Si Si O O O O O Si Si Si O O O O O O Si Si Si O O O Si O O O O Si O O O O Si O O O O Si Si O O Si Si O O Si O O O O O Si Si Si Si O O O Si O O O Si O O Hf O O Hf Hf Hf O O O Hf O O O O Hf O O O Hf O O Hf O O O O Hf O Hf O O Hf O O O O O O Hf Hf Hf O Hf Hf O O O Hf Hf O Hf O O O Hf O Hf O O O O O O O O Hf Hf O O Hf O O O O Mg O Mg La Mg La O O Mg O Mg Mg O", "tags": "01000110010010111010110110011101111010000110111101110000110000011010101022221112112112212212212122211122122221112211111112221112121121212122221111111111111111111", "positions_angstrom": [[2.609, 7.785, 8.491], [8.063, 5.852, 12.535], [5.663, 5.964, 8.708], [4.306, 8.141, 6.543], [8.296, 1.01, 6.38], [7.636, 0.296, 12.769], [8.472, 1.513, 12.06], [8.242, 5.737, 7.703], [5.286, 4.387, 8.642], [0.585, 7.315, 12.077], [10.488, 8.053, 6.657], [6.395, 3.799, 7.632], [1.497, 3.316, 12.872], [2.153, 3.563, 5.923], [5.426, 3.784, 10.137], [1.051, 9.762, 9.806], [1.773, 4.596, 11.956], [8.825, 5.439, 6.217], [1.274, 8.212, 9.314], [3.838, 4.085, 7.98], [4.546, 1.089, 10.136], [3.181, 5.312, 12.266], [0.274, 1.742, 6.213], [7.309, 2.587, 11.527], [2.652, 0.599, 11.982], [6.728, 1.001, 6.71], [0.624, 3.317, 6.457], [4.529, 7.553, 15.143], [7.737, 6.91, 10.022], [9.555, 0.68, 11.067], [6.477, 1.127, 8.338], [5.695, 0.26, 9.404], [0.536, 5.666, 12.387], [6.781, 10.123, 10.417], [4.749, 2.302, 12.309], [6.797, 8.0, 7.727], [0.567, 3.496, 9.623], [1.538, 8.068, 6.139], [9.853, 0.628, 8.407], [2.889, 5.972, 6.468], [6.051, 10.086, 6.286], [4.289, 5.048, 13.398], [1.007, 1.919, 9.958], [4.785, 4.361, 5.563], [6.069, 7.42, 15.745], [1.765, 4.336, 10.36], [4.166, 0.926, 11.692], [0.11, 0.585, 9.8], [9.567, 6.902, 5.919], [9.698, 3.852, 10.325], [6.617, 9.792, 12.001], [8.087, 7.168, 11.587], [9.976, 4.324, 5.887], [4.895, 9.647, 8.607], [7.15, 6.618, 8.52], [6.222, 2.207, 5.726], [5.718, 4.538, 12.682], [1.364, 7.353, 10.658], [7.487, 4.775, 5.454], [0.604, 3.731, 8.011], [3.409, 4.463, 6.446], [5.507, 8.925, 7.289], [6.265, 3.812, 6.012], [5.836, 3.295, 11.616], [3.843, 4.134, 14.606], [0.049, 7.833, 8.309], [9.45, 2.415, 12.944], [2.859, 7.511, 6.907], [9.565, 7.818, 11.762], [9.984, 9.557, 6.308], [5.049, 10.154, 12.325], [9.77, 0.587, 6.8], [8.447, 3.957, 21.436], [1.454, 9.208, 21.442], [6.697, 10.622, 21.921], [3.197, 1.562, 23.45], [1.438, 5.162, 17.766], [3.318, 1.274, 18.124], [1.441, 3.801, 19.275], [4.949, 2.709, 23.024], [-0.313, 10.424, 19.762], [4.89, 4.841, 17.573], [3.202, 9.254, 23.401], [-0.377, 1.34, 17.974], [7.002, 8.234, 12.248], [1.45, 6.486, 21.633], [6.7, 6.813, 23.445], [3.12, 7.913, 19.539], [6.699, 5.372, 21.919], [1.45, 3.959, 21.438], [9.89, 2.356, 16.285], [4.952, 3.955, 21.437], [3.198, 10.621, 21.924], [8.016, 7.434, 18.22], [8.449, 9.206, 21.439], [6.648, 6.179, 17.32], [-0.3, 6.813, 23.447], [4.947, 1.235, 21.635], [6.699, 1.564, 23.445], [-0.267, 2.691, 19.496], [-0.333, 6.504, 17.88], [1.508, 2.328, 17.807], [8.448, 2.71, 23.02], [3.2, 4.004, 23.395], [6.864, 4.836, 15.669], [1.451, 7.958, 23.025], [1.449, 1.236, 21.634], [-0.302, 1.564, 23.448], [3.201, 6.811, 23.446], [3.232, 5.184, 19.757], [-0.301, 5.197, 19.778], [5.22, 7.295, 18.365], [-0.301, 10.623, 21.923], [3.199, 5.372, 21.919], [8.547, 9.106, 19.252], [1.422, 0.508, 14.347], [4.876, 3.874, 19.354], [3.186, 6.46, 18.082], [6.712, 4.866, 19.695], [10.046, 7.264, 16.098], [4.865, 10.234, 17.69], [4.95, 7.958, 23.021], [1.449, 2.709, 23.023], [-0.302, 9.254, 23.398], [4.834, 9.044, 19.304], [3.192, 10.396, 19.767], [5.358, 2.096, 18.632], [8.449, 1.233, 21.633], [1.419, 9.087, 19.277], [4.947, 9.207, 21.436], [6.666, 0.919, 17.611], [6.697, 10.023, 19.688], [4.95, 6.484, 21.63], [1.361, 10.351, 17.646], [6.696, 9.255, 23.395], [6.634, 2.046, 16.062], [6.699, 4.006, 23.397], [8.62, 4.968, 17.594], [-0.304, 4.005, 23.394], [-0.301, 5.374, 21.92], [8.45, 7.958, 23.024], [8.45, 6.485, 21.633], [-0.282, 7.922, 19.385], [8.58, 3.943, 19.354], [8.058, 2.291, 18.348], [3.431, 6.874, 16.116], [1.521, 7.678, 17.75], [3.822, 8.901, 14.666], [9.314, 4.312, 12.13], [3.693, 2.076, 16.371], [2.694, 9.705, 13.33], [1.205, 8.712, 15.661], [8.164, 3.344, 16.253], [1.719, 2.638, 15.356], [3.167, 2.709, 19.564], [8.539, 10.344, 17.647], [0.894, 1.469, 12.604], [1.324, 8.194, 13.187], [6.813, 6.014, 14.103], [5.144, 3.429, 15.936], [4.83, 6.532, 13.837]]}, "run_times": ["melt and quench of 2 cells with the learned potential PET-MAD, 64 runs (161 atoms): 1,964 to 5,217 s each on 4 vCPUs (AMD EPYC, Intel Xeon).", "r²SCAN relaxation, 127 runs (161 atoms): 102 to 968 s each on 16 vCPUs (AMD EPYC, Intel Xeon).", "HSE06 single point, 4 runs (161 atoms): 380 to 702 s each on 16 vCPUs (AMD EPYC, Intel Xeon)."]}